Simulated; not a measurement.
{"formula": "CuMn3Cl8", "space_group": "C2/m", "property": "effective masses", "method": {"name": "r²SCAN+U+rVV10 without spin–orbit coupling or phonons, as the bare bands' conductivity masses, averaged over each edge's carriers at 300 K", "program": "The DFT code and BoltzTraP2 26.3.1"}, "notes": ["The layers lie in the ab plane.", "A carrier's mass is the harmonic mean over directions.", "The distance to the next band is the least at one k-point, among the states within 0.1 eV of the edge.", "The moments are held in their order, which a real crystal may have lost at 300 K. Another order, even of nearly the same energy, can halve or double a heavy mass.", "Values are capped at 50 mₑ. A heavier mass is only rough, and the interpolation's noise can make it far too light.", "These masses can depend strongly on the U, and with the same U two codes differed by a quarter in one of our tests. Real carriers in such a crystal may hop as small polarons, which are left out.", "The remaining notes are on the crystal's structure and ground state.", "r²SCAN binds monovalent Cu in halides too weakly against divalent Cu and the metal, by 0.3 to 0.5 eV for each Cu atom in our tests against measurement. So it makes the real CuCl, CuBr and CuI unstable, and halides with less Cu too stable.", "r²SCAN+U+rVV10 can choose the wrong magnetic order, or give one to a crystal that really has none."], "caution": "Some of these results are doubtful; see the notes after them.", "values": {"electron_mass_mₑ": 3.1, "electron_masses_by_direction_mₑ": {"along a": 1.8, "along b": 2.5, "normal to the ab plane": "over 50"}, "electron_mass_within_layers_mₑ": 2.1, "electron_density_of_states_mass_mₑ": 3.1, "effective_density_of_conduction_states_at_300_K_per_cm3": 1.4e+20, "distance_to_the_next_conduction_band_of_its_spin_eV": 3.49, "hole_mass_mₑ": 2.7, "hole_masses_by_direction_mₑ": {"at 16° from a": 1.9, "along b": 2.4, "at 16° from the normal to the ab plane": 6.0}, "hole_mass_within_layers_mₑ": 2.2, "hole_density_of_states_mass_mₑ": 3.6, "effective_density_of_valence_states_at_300_K_per_cm3": 1.7e+20, "distance_to_the_next_valence_band_of_its_spin_eV": 0.0}, "structure": {"cell": {"a": 12.458, "b": 7.373, "c": 7.222, "beta": 126.66}, "sites": [["Cu", "2a", 0, 0, 0], ["Mn", "2b", 0, 0.5, 0], ["Mn", "4e", 0.25, 0.25, 0], ["Cl", "4i", 0.2288, 0, 0.2291], ["Cl", "4i", 0.247, 0, 0.7579], ["Cl", "8j", 0.0003, 0.2511, 0.7592]], "relaxed_in": "r²SCAN+U+rVV10 (U = 1.7 eV on Mn)", "starting_structure": "a calculated one from the Alexandria database"}, "ground_state": {"method": "r²SCAN+U+rVV10", "program": "dft", "energy_above_hull_meV_per_atom": 22, "magnetic_order": "antiferromagnetic"}, "notes_on_the_results": {"notes": ["Electrons: 1.83 mₑ along a, 2.47 along b and 56 normal to the ab plane, with a harmonic mean of 3.09. Within the layers the mass runs from 1.83 mₑ along a to 2.47 along b, with a harmonic mean of 2.10. Their density-of-states mass, with all bands and valleys, is 3.08 mₑ. At the edge's own wavevector, the next band of its spin lies 3.60 eV higher. Among the states within 0.1 eV of the edge, that vertical distance falls to about 3.49 eV.", "The gap of these bands, 0.37 eV, is well under HSE06's, 1.70, but HSE06 can overstate the gaps of such compounds, so either may be the nearer.", "The real crystal may be a metal, without these band edges.", "The magnetic cell is twice as large as the crystal's primitive cell. That folds the bands, so the next band can be the same one, brought from another wavevector.", "The remaining notes are on the crystal's structure and ground state.", "The crystal has moments on Cu, which has no U, and in our tests on such compounds the gap in r²SCAN+U+rVV10 was typically a third of HSE06's."], "on_the_method": {"known_error": "We have no test on magnets or on bands as narrow as its electrons', whose masses depend strongly on the functional and the U, and whose real carriers often hop as small polarons."}}, "run_times": {"this_property": ["r²SCAN+U+rVV10 single point with band energies, 7 runs (24 atoms, 72 k-points, spin-polarised): from 30 s (bands at 34 k-points) to 2.5 min (bands at 258 k-points) on 16 vCPUs, summing to 10 min.", "BoltzTraP2, band interpolation and Boltzmann transport (24 atoms, 16 bands, 500 irreducible k-points): 5 s on 4 vCPUs (AMD EPYC).", "Together these used 2.8 vCPU-hours."]}}